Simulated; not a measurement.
{"formula": "YZr3", "space_group": "P6_3/mmc", "property": "optical response and colour of a metal", "method": {"name": "r²SCAN", "program": "dft", "known_error": "In our tests on 21 metals, its reflectance near 633 nm missed the measured one by 4 percentage points in the median, but by 19 to 28 in copper, TiN and AuAl₂, and in an earlier test by 38 in VN."}, "notes": ["The spectrum is that of independent particles, without local fields or spin–orbit coupling. The free electrons' damping isn't calculated, but taken as 0.1 eV. The transitions between bands are smeared by 0.1 eV, and their lifetimes, which would smooth peaks and dips, are left out.", "A reflectance is a flat surface's at normal incidence, and the colour is that of its mirror reflection in daylight. They and ε are means over polarisations. The film is free-standing and has that mean ε, and the sunlight is AM1.5G. The sphere is far smaller than the wavelength, and a value for a range is a mean over photon energy.", "The lowest plasmon is taken as the first energy at which ε₁ rises through zero with an ε₂ under 2, or under 5 if that zero is sharp. The strongest peak of energy loss can lie far higher. Over 8 eV ε₁ often grazes zero, so the plasmon can be many eV wide, and another zero could have counted. Its energy hasn't been tested against measurement."], "values": {"unscreened_plasma_energy_of_free_electrons_eV": 3.2, "least_unscreened_plasma_energy_over_polarisations_eV": 2.61, "polarisation_of_plasmon_and_onset": "across c", "lowest_plasmon_eV": 15.23, "interband_onset_eV": null, "reflectance_percent": {"450 nm": 59, "550 nm": 59, "633 nm": 61, "650 nm": 61}, "permittivity_at_633_nm": {"ε1": -4.8, "ε2": 27}, "interband_ε2": {"0.5 eV": 68, "0.75 eV": 54, "1 eV": 45, "1.25 eV": 35, "1.5 eV": 32, "2 eV": 26, "3 eV": 16, "5 eV": 6.2}, "plasmonic_quality_−ε1/ε2_at_633_nm": 0.18, "colour_CIELAB": {"L*": 82, "a*": 1, "b*": 1, "C*": 1}, "sunlight_absorbed_by_an_opaque_piece_percent": 38, "daylight_through_a_10_nm_film_percent": 19, "width_of_hyperbolic_range_eV": 0.0, "absorption_of_a_small_sphere_in_water_um2_per_um3": {"400 to 700 nm": 13, "700 to 1350 nm": 4.3}, "mean_interband_ε2_from_800_to_2500_nm": 45}, "structure": {"cell": {"a": 6.698, "c": 5.219}, "sites": [["Y", "2c", "1/3", "2/3", 0.25], ["Zr", "6h", 0.8394, 0.6788, 0.25]], "relaxed_in": "r²SCAN", "starting_structure": "a calculated one from the Open Quantum Materials Database"}, "ground_state": {"method": "r²SCAN", "program": "dft", "energy_above_hull_meV_per_atom": 77, "magnetic_order": "none"}, "notes_on_the_results": {"notes": ["The free electrons' plasma energy is 3.20 eV (3.5 across c and 2.6 along c). The plasmon is given for light polarised across c, where the crystal conducts best. That polarisation's ε₁ first rises through zero at 0.87 eV, but with an ε₂ of 40 that is too damped to count as a plasmon. The lowest zero that is sharp, or has little loss, is the plasmon at 15.23 eV.", "For light polarised across c, the ε₂ of the transitions between bands is already over 1 at 0.3 eV, the lowest energy that is looked at, so no onset is given. A clear window, in which it stays under 1 just above the plasmon, is looked for only where the plasmon lies under 5 eV.", "At 633 nm, by axis, ε is −1.2 + 25i across c and −12 + 32i along c. Depending on the polarisation, it reflects 58% across c and 68% along c, a contrast of 10 points.", "The absorption of a small sphere of it in water has no strong, clear peak between 0.5 and 5 eV, but rises to 86 μm² per μm³ by 5 eV. The sphere's plasmon needs ε₁ near −3.5 and a small ε₂.", "From 0.31 eV to 0.86 eV, ε₁ is negative for one polarisation and positive for another, and that is the widest of several such stretches. But to count as hyperbolic it has to be larger in size than ε₂ in both, and no such range is 0.05 eV wide. Within that stretch it comes nearest at 0.39 eV, where ε is −20 + 76i across c and 23 + 90i along c."]}, "run_times": {"this_property": ["r²SCAN single point with independent-particle optics (8 atoms, 441 k-points, 146 bands, k·p interpolation between the k-points): 94 s on 4 vCPUs (AMD EPYC)."]}}